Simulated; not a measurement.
{"formula": "Y3NiZn3", "space_group": "Imm2", "property": "relaxed structure and formation energy", "method": {"name": "r²SCAN", "program": "dft", "known_error": "On alloys and other crystals with few anions or none in our tests, it missed measured formation enthalpies by 0.05 eV per atom and volumes by 1.5% on average. Its competing phases and elements may have used any of our builds. Put on one zero, their energies agreed within 0.13 meV per atom in nine of ten, but about one magnetic run in fifty ended in another state."}, "notes": ["A learned potential took the relaxation's first steps, and DFT finished it. No distortion of lower symmetry was looked for, except any that an order of spins or orbitals brings, so the crystal may be unstable against one.", "The hull is built from a list of measured and predicted phases of these elements, in the same method. Most of those were relaxed by a learned potential and then loosely by DFT, which in a few left the potential's cell as it was.", "In our tests the cohesive energies of 22 transition metals missed by 0.4 eV per atom on average, and a compound carries its elements' errors in proportion.", "The states at the Fermi level are averaged over about 0.1 eV.", "A label such as Y1 counts that element's sites, in the structure's order.", "The formation energy is relative to hcp Y (ferromagnetic in r²SCAN, unlike the real metal; the moments lower that metal by about 40 meV per Y atom), ferromagnetic fcc Ni and hcp Zn.", "Our list of phases has no other structure of this formula, so none was compared."], "caution": "Some of these results are doubtful; see the notes after them.", "structure": {"cell": {"a": 3.763, "b": 4.33, "c": 18.34}, "sites": [["Y", "2a", 0, 0, 0], ["Y", "2a", 0, 0, 0.3703], ["Y", "2b", 0, 0.5, 0.1738], ["Ni", "2b", 0, 0.5, 0.6112], ["Zn", "2a", 0, 0, 0.544], ["Zn", "2a", 0, 0, 0.8188], ["Zn", "2b", 0, 0.5, 0.7421]], "relaxed_in": "r²SCAN", "before_relaxation": {"source": "a guess, made by putting other elements into a known structure and scaling its cell", "space_group": "Imm2", "cell": {"a": 3.68, "b": 4.415, "c": 18.799}, "sites": [["Y", "2a", 0, 0, 0], ["Y", "2a", 0, 0, 0.3674], ["Y", "2b", 0, 0.5, 0.1718], ["Ni", "2b", 0, 0.5, 0.6083], ["Zn", "2a", 0, 0, 0.5445], ["Zn", "2a", 0, 0, 0.8135], ["Zn", "2b", 0, 0.5, 0.7386]]}}, "values": {"formation_energy_eV_per_atom": -0.378, "energy_above_hull_meV_per_atom": 36, "cohesive_energy_eV_per_atom": 3.44, "band_gap_eV": 0.0, "states_at_fermi_level_per_eV_per_atom": 0.78, "unenhanced_sommerfeld_coefficient_mJ_per_K2_per_mol_of_atoms": 1.84, "density_g_per_cm3": 5.8, "volume_Å3_per_atom": 21.35, "magnetic_order": "ferromagnetic", "kind_of_order_is_decided_in_this_method": false, "net_moment_μB_per_formula_unit": 0.47, "dimensions_of_bonding": 3, "is_polar": true, "nearest_neighbours_Å": {"Ni–Zn": 2.4, "Zn–Zn": 2.58, "Y–Ni": 2.77, "Y–Zn": 2.98}, "neighbours": {"Y1": "2 Ni at 2.77 Å, 5 Zn (4 at 2.98 and 1 at 3.32 Å) and 8 Y (4 at 3.73, 2 at 3.76 and 2 at 3.85 Å)", "Y2": "7 Zn (2 at 3.01, 4 at 3.02 and 1 at 3.18 Å) and 6 Y (4 at 3.73 and 2 at 3.76 Å)", "Y3": "8 Zn (2 at 3.03, 4 at 3.13 and 2 at 3.26 Å) and 4 Ni at 3.09 Å", "Ni": "3 Zn (1 at 2.40 and 2 at 2.49 Å) and 6 Y (2 at 2.77 and 4 at 3.09 Å)", "Zn1": "2 Ni at 2.49 Å (121° apart) and 7 Y (4 at 2.98, 2 at 3.03 and 1 at 3.18 Å)", "Zn2": "2 Zn at 2.58 Å (114° apart) and 7 Y (4 at 3.02, 2 at 3.26 and 1 at 3.32 Å)", "Zn3": "1 Ni at 2.40 Å, 2 Zn at 2.58 Å and 6 Y (2 at 3.01 and 4 at 3.13 Å)"}, "shortest_distances_of_other_pairs_Å": {"Ni–Ni": 3.76}, "lowest_mixture_of_other_formulas": [{"formula": "YZn", "space_group": "Pm-3m", "share_of_atoms": 0.429, "formation_energy_eV_per_atom": -0.385, "structure_is_from": "the Materials Project"}, {"formula": "Y2Ni2Zn", "space_group": "Immm", "share_of_atoms": 0.357, "formation_energy_eV_per_atom": -0.426, "structure_is_by_analogy": true}, {"formula": "YZn2", "space_group": "Imma", "share_of_atoms": 0.214, "formation_energy_eV_per_atom": -0.453, "structure_is_by_analogy": true}], "energy_above_that_mixture_meV_per_atom": 36}, "notes_on_the_results": {"notes": ["The magnetic order is undecided, since a rougher run with opposed spins, which are slight within the atomic spheres, ended near or below parallel spins and wasn't followed up. DFT often gives a metal weak moments that the real one lacks, so this one's may not be real."]}, "run_times": {"relaxation_and_ground_state": ["The learned potential PET-OMat, first guess at the structure, which DFT may not use (7 atoms): 7 s on 4 vCPUs (AMD EPYC).", "r²SCAN single point, 8 runs: from 12 s (7 atoms, 200 k-points, light settings) to 69 s (14 atoms, 100 k-points, spin-polarised, light settings) on 4 vCPUs (AMD EPYC), summing to 4.4 min.", "r²SCAN single point, 4 runs (spin-polarised): from 17 s to 57 s (both of those: 14 atoms, 100 k-points, light settings) on 16 vCPUs (AMD EPYC), summing to 2.1 min.", "r²SCAN relaxation, 4 runs (7 atoms): from 16 s (640 k-points, 4 steps) to 39 s (640 k-points, spin-polarised, 4 steps) on 16 vCPUs (AMD EPYC), summing to 1.7 min.", "r²SCAN relaxation (7 atoms, 240 k-points, 4 steps): 29 s on 4 vCPUs (AMD EPYC).", "r²SCAN single point with band energies (7 atoms, 640 k-points, bands at 294 k-points, spin-polarised): 46 s on 16 vCPUs (AMD EPYC).", "Together these used 92 vCPU-minutes."]}}